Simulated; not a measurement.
{"formula": "BiMn6O8(PO4)", "space_group": "F-43m", "property": "band gap", "method": {"name": "HSE06, without phonons or spin–orbit coupling", "program": "dft", "known_error": "In our tests HSE06 and r²SCAN disagreed on which magnets are half-metals, as on Co₂MnSi and Co₂FeSi, and we have no test of one spin's gap against measurement."}, "notes": ["HSE06 exaggerates a metal's splitting of the spins, and can make a half-metal of one that really has no such gap, or no moments.", "The calculation keeps the crystal's symmetry, so it could miss a gap that needs orbitals or charges to order, or atoms to pair.", "The remaining notes are on the crystal's structure and ground state.", "r²SCAN+U can choose the wrong magnetic order, or give one to a crystal that really has none."], "caution": "The crystal's structure or ground state is in some doubt; see the notes after the results.", "structure": {"cell": {"a": 9.706}, "sites": [["Bi", "4a", 0, 0, 0], ["Mn", "24g", 0.0034, 0.25, 0.25], ["P", "4b", 0.5, 0.5, 0.5], ["O", "16e", 0.1432, 0.1432, 0.1432], ["O", "16e", 0.4088, 0.4088, 0.4088], ["O", "16e", 0.8536, 0.8536, 0.8536]], "relaxed_in": "r²SCAN+U (U = 1.7 eV on Mn)", "starting_structure": "a calculated one from the Materials Project"}, "values": {"band_gap_eV": 0.0, "gap_of_one_spin_eV": 4.22, "sizes_of_the_largest_moments_within_atomic_spheres_μB": {"Mn": 3.73}}, "ground_state": {"method": "r²SCAN+U", "program": "dft", "energy_above_hull_meV_per_atom": 27, "band_gap_eV": 0.0, "band_gap_with_spin_orbit_eV": 0.0, "magnetic_order": "ferromagnetic", "kind_of_order_is_decided_in_this_method": false}, "notes_on_the_results": {"notes": ["It is a half-metal in HSE06: the minority spin has a gap of 4.22 eV, with the Fermi level about 1.9 eV above the gap's lower edge.", "In r²SCAN+U it is a half-metal too.", "The remaining notes are on the crystal's structure and ground state.", "The gap depends on the magnetic order: on the k-points of the final runs in r²SCAN+U, an order with opposed spins at +10.3 meV per Mn has a gap of about 0.4 eV, where the given order has none.", "The crystal comes out as a metal with its U, which suits insulators: a U favours moments, and an order of charges or orbitals that would open a gap can be missed."]}, "run_times": {"this_property": ["HSE06 single point with band energies, 2 runs (20 atoms, 4×4×4 k-mesh, bands at 3 k-points, spin-polarised): 97 to 99 s each on 16 vCPUs (AMD EPYC).", "PBEsol+U single point, 2 runs (20 atoms, 16 k-points, spin-polarised): 6 to 7 s each on 4 vCPUs (AMD EPYC).", "PBEsol+U search for the lowest filling of the orbitals (20 atoms, 16 k-points, spin-polarised, light settings): 6 s on 4 vCPUs (AMD EPYC).", "Together these used 54 vCPU-minutes."]}}